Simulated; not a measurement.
{"formula": "Zr2FeIr9", "space_group": "P4/mmm", "property": "magnetocrystalline anisotropy and orbital moments", "method": {"name": "r²SCAN with spin–orbit coupling, in the projected form, by second variation, summed by tetrahedra", "program": "dft", "known_error": "On 20 ferromagnetic metals in our tests, given their measured structures and orders, it had the measured easy direction for 16 and the anisotropy constant within a factor of two for 10, but another order can reverse its sign. r²SCAN has no unique form for spins that can tilt. On 60 random magnets with small cells, in the DFT code but with smearing, older PAW data and coarser k-meshes, the spin–orbit part in its multicollinear form, which we trust less, differed from the projected form's by a median of 21%, and had the other sign for 6. In the projected form, second variation came within 10% of self-consistent runs for 56 of the 58 of those that had both."}, "notes": ["With so heavy an element, second variation can be a third off a self-consistent result.", "The anisotropy is for 0 K, and includes the dipolar energy. We haven't tested the orbital moments against measurements.", "An element's sites are numbered as they come in the structure.", "The remaining notes are on the crystal's structure and ground state.", "r²SCAN puts the magnetic metals Cr, Fe and Co too low in energy beside many of their compounds, so one that has been made can seem unstable, most of all where that element is among its competing phases.", "r²SCAN can give a metal moments that are too large, or that the real one lacks, and can choose the wrong order."], "structure": {"cell": {"a": 3.916, "c": 11.692}, "sites": [["Zr", "2g", 0, 0, 0.3299], ["Fe", "1a", 0, 0, 0], ["Ir", "1c", 0.5, 0.5, 0], ["Ir", "2e", 0, 0.5, 0.5], ["Ir", "2h", 0.5, 0.5, 0.3302], ["Ir", "4i", 0, 0.5, 0.1572]], "relaxed_in": "r²SCAN", "starting_structure": "a calculated one from the Alexandria database"}, "values": {"anisotropy_constant_MJ_per_m3": -3.54, "anisotropy_energy_meV_per_magnetic_atom": -4.0, "easy_plane_at_right_angles_to": "c", "direction_is_clear_of_the_k_point_error": true, "spin_magnetisation_T": 0.2, "orbital_moments_μB": {"spins along c": {"Zr": 0.006, "Fe": 0.081, "Ir1": 0.048, "Ir2": 0.008, "Ir3": 0.009, "Ir4": -0.003}, "spins along [110]": {"Zr": 0.003, "Fe": 0.074, "Ir1": 0.054, "Ir2": 0.012, "Ir3": 0.003, "Ir4": -0.005}}}, "ground_state": {"method": "r²SCAN", "program": "dft", "energy_above_hull_meV_per_atom": 24, "magnetic_order": "ferromagnetic"}, "notes_on_the_results": {"notes": ["Spin–orbit coupling is added to the collinear state by second variation. In r²SCAN the spin moments within atomic spheres are Fe 3.28, Ir1 −0.05, Ir2 −0.06, Ir3 −0.04, Ir4 0.08 μB.", "The spins lie in the plane at right angles to c. Along c they cost 3.97 meV per magnetic atom more, so K = −3.54 MJ/m³, to within about 0.08 from the k-points and how they are summed.", "In meV per magnetic atom, the energy along [110] less that along c is made of −4.02 from spin–orbit coupling in second variation with smearing, +0.09 from removing the smearing and −0.04 from the dipolar fields between the atoms (without a sample's shape). Half the change in each element's spin–orbit energy is Zr −0.05, Fe +0.30, Ir −4.59. That splits what two elements cause together equally between them, and would add up to the first part if second order were exact.", "Orbital moments are means over a site's atoms, projected on orthogonalised (Löwdin) atomic orbitals, in second variation, and positive where parallel to the atom's spin.", "The anisotropy field 2|K|/M would be 45.3 T, but no field, magnetic hardness or energy product is given as a value where μ₀M is under 0.2 T.", "The dipolar part is summed over the spin density of the run without spin–orbit coupling. It leaves out each atom's field on itself, taking an atom to be all the points that lie nearest to it.", "In its projected form, r²SCAN sees the spin density only along the direction that is being tested, so a tilt of the spins away from that direction has no exchange field.", "The finest k-mesh has 5,400 points. The directions' energies are summed on it by tetrahedra, which have no smearing but converge more slowly with the k-mesh. The density, the spin and orbital moments and the elements' shares have a Gaussian smearing of 0.1 eV. The PAW data and the cutoff, of 627 eV, are the defaults of the DFT code."]}, "run_times": {"this_property": ["r²SCAN single point (12 atoms, 200 k-points, spin-polarised): 31 s on 4 vCPUs (Intel Xeon).", "NumPy and SciPy, dipolar sum over the spin density: 8 s on 4 vCPUs (Intel Xeon).", "r²SCAN single point with force-theorem magnetic anisotropy, continued from the converged state, 2 runs (12 atoms, 200 k-points, spin-polarised): 4.2 min (1,600-point k-mesh for the non-self-consistent bands) and 8.1 min (5,400-point k-mesh for the non-self-consistent bands) on 4 vCPUs (Intel Xeon).", "Together these used 52 vCPU-minutes."]}}